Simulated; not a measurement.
{"formula": "CeNi2Al3", "space_group": "P6/mmm", "property": "orbital make-up of the electronic states", "method": {"name": "r²SCAN, with Löwdin's projections of the states", "program": "our DFT code", "known_error": "In our tests on 61 crystals, our DFT code and VASP agreed within 0.05 eV on a centre and 1 point on a share nine times in ten, but another choice of orbitals often changes a share by 10 to 60% of itself, and typically moves a centre by 0.1 eV, or by 0.3 for an early metal's d and 0.7 for a metal's p."}, "notes": ["Our DFT code projects the states on free atoms' orbitals, made orthogonal by Löwdin's method, and our own script averages over energy, so counts and shares are approximate.", "A shell's centre is the mean energy of the middle 80% of its filled states, over all its element's atoms, and its marks are the means around their 10% and 90% points. Its count includes its share of the bonds, so a formally empty shell has one too.", "Energies are from the Fermi level, and states are counted down to −12 eV, or −17 for Ce 5d and Al 3p. A shell may have gaps between its marks, so its centre is a mean and needn't be a level. Weight in a distant band can pull a mark far out, and the centre too.", "Densities of states are of both spins, and are converged to about 5%, except beside narrow peaks and in dips. Those at the Fermi level are averaged over about 0.1 eV, so beside a steep edge they take in its tail.", "The rest of the states lies in shells that aren't named, such as most elements' outer s, or in no orbital, as between the atoms. Most metals' empty p shells aren't projected on, so their neighbours' counts and shares take in part of that weight.", "The d shell of Ce is wide enough to take in part of the neighbours' states, so its weight in the filled states and at the Fermi level can be too high.", "These states are calculated without spin–orbit coupling, which would split Ce 4f.", "The remaining notes are on the crystal's structure and ground state.", "r²SCAN leaves the 4f electron of trivalent Ce at the Fermi level, which can make an insulator a metal. A partly filled 4f shell has several states in r²SCAN, and a calculation can end in one that is up to 0.1 eV per atom above the lowest.", "r²SCAN can give a metal moments that are too large, or that the real one lacks, and can choose the wrong order."], "values": {"filled_shells": {"Ce 5d": {"electrons_per_atom": 2.6, "centre_eV": -2.23, "lower_mark_eV": -5.7, "upper_mark_eV": -0.3}, "Ce 4f": {"electrons_per_atom": 1.0, "centre_eV": -0.54, "lower_mark_eV": -2.3, "upper_mark_eV": -0.1}, "Ni 3d": {"electrons_per_atom": 8.9, "centre_eV": -1.92, "lower_mark_eV": -3.1, "upper_mark_eV": -0.9}, "Al 3p": {"electrons_per_atom": 2.3, "centre_eV": -3.19, "lower_mark_eV": -7.1, "upper_mark_eV": -0.5}}, "states_at_the_fermi_level_per_eV_per_atom": 0.66, "mean_states_per_eV_per_atom_in_ranges_from_the_fermi_level": {"−1.5 to 0 eV": 0.99, "−0.3 to 0 eV": 0.83, "0 to 0.3 eV": 0.83, "0 to 1.5 eV": 1.61}, "shares_at_the_fermi_level_percent": {"Ce 4f": 41, "Al 3p": 21, "Ni 3d": 19, "Ce 5d": 13, "the rest": 6}, "states_at_the_fermi_level_per_eV_per_atom_of_its_element": {"Ce 5d": 0.53, "Ce 4f": 1.61, "Ni 3d": 0.38, "Al 3p": 0.28}}, "structure": {"cell": {"a": 5.267, "c": 4.023}, "sites": [["Ce", "1a", 0, 0, 0], ["Ni", "2c", "1/3", "2/3", 0], ["Al", "3g", 0.5, 0, 0.5]], "relaxed_in": "r²SCAN", "starting_structure": "a calculated one from the Materials Project"}, "ground_state": {"method": "r²SCAN", "program": "our DFT code", "energy_above_hull_meV_per_atom": 13, "magnetic_order": "antiferromagnetic"}, "notes_on_the_results": {"notes": ["Within 1.5 eV of the Fermi level the density of states, per eV and atom and averaged over about 0.1 eV, is highest (2.68) at +1.00 eV. It stays above half of that from +0.43 to +1.33 eV. Within 1.5 eV of the Fermi level it is lowest (0.59) at +1.45 eV.", "The remaining notes are on the crystal's structure and ground state.", "The crystal lies 13 meV per atom above another structure of this formula, one built by analogy with a form of LaNi₂Al₃, in space group Cmcm."]}, "run_times": {"this_property": ["Our DFT code, r²SCAN single point with density of states (12 atoms, 252 k-points, 1,664-point k-mesh for the density of states, spin-polarised): 51 s on 16 vCPUs (AMD EPYC)."]}}